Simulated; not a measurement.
{"stack_from_the_bottom_up": "Mo(001) | Al-terminated NiAl(001)", "subject": "The electrical resistance and the adhesion of a clean, sharp join of two conductors, as at the floor of a via in a chip's wiring.", "series": ["Sharp joins of Mo and NiAl (what changes is their faces or their orientation, and with those the strains of the match)", "Sharp joins with Mo(001) (what changes is the other conductor, and with it the match of the lattices)", "Sharp joins with Al-terminated NiAl(001) (what changes is the other conductor, and with it the match of the lattices)"], "method": {"structure": "Plane-wave PAW r²SCAN in our DFT code, at 0 K, with a smooth cutoff centred on 480 eV and no spin–orbit coupling. The slab has 63 atoms and 40 Å², with vacuum beyond it and a dipole correction. Its crystals share one plane lattice, at which each bulk was relaxed along the normal. Each lead's outer planes keep that bulk's spacing, and the upper ones move as one block. The rest was relaxed with 20 k-points in the plane and 0.2 eV of Gaussian smearing, with spin. The candidate forms were ranked without spin, and only the lowest few were tried with it.", "search": "The learned potentials PET-MAD-XS and PET-MAD proposed forms, in 360 relaxations and short anneals. Those varied each crystal's translation and twin, and the number of each lead's atoms at its face (by whole formula units), which come from or go to its bulk. 2 of 2 independent searches ended within 0.01 J/m² of PET-MAD's lowest. r²SCAN relaxed 1 form, and the lowest that kept both leads' crystals whole is given. The faces, their terminations and orientation, and the repeat were chosen, and not searched. The interfaces were kept sharp, so mixing and reaction weren't tried.", "resistance": "Landauer transmission at zero bias between two semi-infinite perfect crystals, from plane-wave PAW DFT in our DFT code, in r²SCAN, PBEsol and LAK (the meta-GGA of Lebeda, Aschebrock and Kümmel), all on one structure. The junction's potential comes from a slab of 126 atoms, with about 15 Å or more of each crystal, k-points that span 38 Å or more, a Gaussian smearing of 0.1 eV and no search for lower electronic states. Each crystal's potential comes from a bulk run of its own. The plane waves fade out smoothly around 480 eV in r²SCAN, 360 eV in PBEsol and 570 eV in LAK. The conductance per area, G, is averaged over the electrons' energies at 300 K, with the atoms at rest, and is summed over 130 inequivalent k-points in r²SCAN, on a fixed mesh of 16×16. With G₁ and G₂ the perfect crystals' ballistic conductances, the specific resistance is 1/G − (1/G₁ + 1/G₂)/2, a formula that takes the arriving electrons' directions to be randomised. 1 fΩ m² is 10⁻¹⁵ Ω m².", "adhesion": "The work of adhesion parts two materials. A bare lead is left with a perfect, pure face, for which any atoms come from or go to its bulk. Each half keeps the stack's plane lattice, and was shaken and relaxed by r²SCAN, with no search for reconstructions. The energies are single points with 42 k-points and 0.15 eV of smearing, extrapolated to none, each with a search for lower electronic states, which tries other magnetic orders in r²SCAN only. PBEsol and RPBE use r²SCAN's structures, scaled evenly to their own mean volume of the two leads."}, "checks_and_errors": {"resistance": "This method missed its lab check. On sharp joins of 27 pairs of elemental metals, the main method differed from the resistances measured in cold, mostly sputtered multilayers by a factor of 1.8 on average, with 16 too high, and several off by over threefold. A magnet counted by a quarter of the sum of its two spins' resistances. Without the 4 pairs that mix most in those samples the mean factor was 1.6. Where two pairs' measurements differ by over 75%, it ordered them rightly 83% of the time. Through a layer of h-BN it was many orders of magnitude under the one measurement, whose transferred sheet may not have been in clean contact. We found no usable measurement for a conducting liner, a residue or a compound's join. As a second code, SIESTA with TBtrans repeated 88 of our smaller junctions in PBEsol, on the same structures and by the same formula. Of those, 53 had a liner or residue, and 81 were drawn at random. It gave no result on 2 more. It hadn't finished 2 more. Our DFT code's whole resistance differed from SIESTA's by a median 1.9%, and by at most 17%.", "adhesion": "Works of adhesion missed our lab check, on 12 similar pairs, nearly all with Cu. Clean cells at 0 K differed from the measurements, most of which were made hot, by 99% of their size on average (10 too high).", "our_tests_of_these_stacks": "In 12 stacks, longer leads with refined k-points moved the resistance by under 4%, but by 9% through graphene. In eight, denser k-points moved the work by under 1%. Relaxing 4 Å more of each lead moved the work by up to 3%, and the resistance by up to 4% in six joins and by 5, 9 and 21% through three crystalline films. In 12 joins drawn at random, a search of twice the effort from another seed found a form over 0.01 J/m² lower once, by 0.02 J/m². Another orientation can change both values far more. ", "limits": "A real join is often rough, mixed or contaminated. A small repeat has no widely spaced misfit dislocations, and fixes the crystals' orientation and strain."}, "layers_in_r²SCAN": {"lower Mo": {"crystal": "bcc", "surface_cells": 4, "principal_strains_in_the_plane_percent": [0.8, 0.8], "strain_along_the_normal_percent": -0.5}, "upper NiAl": {"crystal": "CsCl type", "surface_cells": 5, "principal_strains_in_the_plane_percent": [-0.8, -0.8], "strain_along_the_normal_percent": 1.1, "least_angle_between_its_closest_rows_and_those_of_the_crystal_below_deg": 27}, "atoms_added_to_the_lower_and_the_upper_lead's_perfect_face": [0, 0]}, "resistance": {"by_method": {"r²SCAN": {"specific_resistance_fOhm_m2": 1.92, "conductance_per_fOhm_m2": 0.3534, "perfect_crystal's_ballistic_conductance_per_fOhm_m2": {"lower Mo": 1.23, "upper NiAl": 0.997}, "percent_of_channels_reflected": {"lower Mo": 71.2, "upper NiAl": 64.6}, "percent_that_must_reflect_for_want_of_a_channel_at_the_same_wavevector_of_this_cell": {"lower Mo": 43.0, "upper NiAl": 30.0}, "change_in_the_resistance_on_every_other_k_point_percent": -0.5}, "PBEsol": {"specific_resistance_fOhm_m2": 1.82, "conductance_per_fOhm_m2": 0.369, "perfect_crystal's_ballistic_conductance_per_fOhm_m2": {"lower Mo": 1.26, "upper NiAl": 1.01}, "percent_of_channels_reflected": {"lower Mo": 70.7, "upper NiAl": 63.3}, "percent_that_must_reflect_for_want_of_a_channel_at_the_same_wavevector_of_this_cell": {"lower Mo": 43.0, "upper NiAl": 28.0}, "change_in_the_resistance_on_every_other_k_point_percent": -0.2}, "LAK": {"specific_resistance_fOhm_m2": 2.02, "conductance_per_fOhm_m2": 0.3395, "perfect_crystal's_ballistic_conductance_per_fOhm_m2": {"lower Mo": 1.18, "upper NiAl": 0.993}, "percent_of_channels_reflected": {"lower Mo": 71.3, "upper NiAl": 65.8}, "percent_that_must_reflect_for_want_of_a_channel_at_the_same_wavevector_of_this_cell": {"lower Mo": 43.0, "upper NiAl": 32.0}, "change_in_the_resistance_on_every_other_k_point_percent": -0.7}}, "range_across_methods_as_percent_of_their_mean": 10.6, "what_it_adds_to_a_via_of_10_by_10_nm_in_r²SCAN_ohm": 19.2, "specific_resistance_if_the_join_scattered_every_electron_at_random_from_r²SCAN's_leads_fOhm_m2": 0.91}, "adhesion": {"lower Mo | upper NiAl": {"work_of_adhesion_J_m2": {"r²SCAN": 3.6, "PBEsol": 3.7, "RPBE": 3.06}, "work_functions_of_the_parted_faces_in_r²SCAN_eV": {"lower half": 4.03, "upper half": 4.05}}}, "with_copper_for_comparison": {"Cu(111) | Mo(001)": {"specific_resistance_fOhm_m2": {"r²SCAN": 0.816, "PBEsol": 0.803, "LAK": 0.829}, "work_of_adhesion_J_m2": {"r²SCAN": 3.32, "PBEsol": 3.56, "RPBE": 2.63}}}, "bonds_and_charges_in_r²SCAN": {"lower Mo | upper NiAl": {"spacing_of_the_two_first_layers_A": 1.98, "their_ranges_of_heights_A": [0.0, 0.33], "pairs_of_the_two_materials": {"Mo-Al": {"shortest_A": 2.57, "within_3.19_A": {"per_nm2": 29.7, "mean_A": 2.72}}, "Mo-Ni": {"shortest_A": 3.43}}, "atoms_at_the_interface": {"lower Mo": {"Mo": {"atoms": 4, "mean_bader_charge_e": -0.48, "mean_hirshfeld_moment_muB": -0.07}}, "upper NiAl": {"Al": {"atoms": 5, "mean_bader_charge_e": 1.44, "mean_hirshfeld_moment_muB": 0.0}}}}, "the leads' deeper relaxed planes": {"lower Mo": {"Mo": {"atoms": 12, "mean_bader_charge_e": 0.02, "mean_hirshfeld_moment_muB": 0.01}}, "upper NiAl": {"Ni": {"atoms": 10, "mean_bader_charge_e": -1.99, "mean_hirshfeld_moment_muB": -0.01}, "Al": {"atoms": 5, "mean_bader_charge_e": 1.94, "mean_hirshfeld_moment_muB": 0.0}}}, "net_bader_charge_e_per_nm2": {"lower Mo": -4.4, "upper NiAl": 4.4}}, "notes": ["r²SCAN found moments of up to 1.3 μB in the stack and 1.2 μB in the lower half, counting the slab's far faces. The other methods' single points lost them, so those moments may be an artefact of r²SCAN."], "structure": {"about": "The relaxed slab. Its first 12 atoms and its next 15 are perfect crystal, which the lower and the upper lead continue.", "cell_A": [[6.3526, 0.0, 0.0], [0.0, 6.3526, 0.0], [0.0, 0.0, 34.0]], "atoms_A": [["Mo", 4.764, 4.764, 9.634], ["Mo", 4.764, 1.588, 9.634], ["Mo", 1.588, 4.764, 9.634], ["Mo", 1.588, 1.588, 9.634], ["Mo", 3.176, 3.176, 8.067], ["Mo", 3.176, 0.0, 8.067], ["Mo", 0.0, 3.176, 8.067], ["Mo", 0.0, 0.0, 8.067], ["Mo", 1.588, 1.588, 6.5], ["Mo", 1.588, 4.764, 6.5], ["Mo", 4.764, 1.588, 6.5], ["Mo", 4.764, 4.764, 6.5], ["Al", 4.447, 2.541, 23.734], ["Al", 1.906, 3.812, 23.734], ["Al", 5.717, 5.082, 23.734], ["Al", 3.176, 0.0, 23.734], ["Al", 0.635, 1.271, 23.734], ["Ni", 5.082, 0.635, 25.182], ["Ni", 2.541, 1.906, 25.182], ["Ni", 0.0, 3.176, 25.182], ["Ni", 3.812, 4.447, 25.182], ["Ni", 1.271, 5.717, 25.182], ["Al", 4.447, 2.541, 26.629], ["Al", 1.906, 3.812, 26.629], ["Al", 5.717, 5.082, 26.629], ["Al", 3.176, 0.0, 26.629], ["Al", 0.635, 1.271, 26.629], ["Mo", 4.399, 4.445, 15.944], ["Mo", 5.088, 1.218, 15.947], ["Mo", 1.264, 5.135, 15.947], ["Mo", 1.954, 1.908, 15.944], ["Mo", 3.176, 3.176, 14.231], ["Mo", 3.176, 0.0, 14.429], ["Mo", 0.0, 3.177, 14.449], ["Mo", 0.0, 0.0, 14.231], ["Mo", 1.594, 1.598, 12.768], ["Mo", 1.58, 4.771, 12.77], ["Mo", 4.772, 1.581, 12.77], ["Mo", 4.758, 4.755, 12.768], ["Mo", 0.0, 0.0, 11.172], ["Mo", 0.0, 3.176, 11.233], ["Mo", 3.176, 0.0, 11.232], ["Mo", 3.176, 3.176, 11.172], ["Al", 4.406, 2.622, 17.988], ["Al", 1.947, 3.731, 17.988], ["Al", 5.797, 5.123, 17.99], ["Al", 3.176, 0.0, 17.656], ["Al", 0.556, 1.23, 17.99], ["Ni", 5.006, 0.678, 19.333], ["Ni", 2.5, 1.829, 19.334], ["Ni", 0.0, 3.176, 19.513], ["Ni", 3.853, 4.524, 19.334], ["Ni", 1.347, 5.675, 19.333], ["Al", 4.414, 2.551, 20.827], ["Al", 1.939, 3.802, 20.828], ["Al", 5.727, 5.116, 20.828], ["Al", 3.176, 0.0, 20.828], ["Al", 0.626, 1.237, 20.828], ["Ni", 5.078, 0.645, 22.277], ["Ni", 2.532, 1.902, 22.277], ["Ni", 0.0, 3.176, 22.27], ["Ni", 3.821, 4.451, 22.277], ["Ni", 1.275, 5.708, 22.277]]}, "run_times": ["r²SCAN relaxation of a bulk crystal, in our DFT code (1 atoms): 11 s on 16 vCPUs (AMD EPYC).", "r²SCAN relaxation of a bulk crystal, in our DFT code (2 atoms): 6 s on 8 vCPUs (AMD EPYC).", "r²SCAN relaxation of the bulk crystals on their common plane lattice, in our DFT code (1 atoms): 109 s on 16 vCPUs (Intel Xeon).", "search for the stack's forms with the learned potentials PET-MAD-XS and PET-MAD, 2 runs (63 atoms): 196 to 442 s each on 16 vCPUs (AMD EPYC).", "r²SCAN relaxation of the stack, in our DFT code, 2 runs (63 atoms): 14 to 15 s each on one H200.", "r²SCAN single point, in our DFT code, 2 runs (63 atoms): 30 to 51 s each on one H200.", "r²SCAN relaxation of one of the parted halves, in our DFT code, 2 runs (28 to 35 atoms): 46 to 102 s each on 16 vCPUs (AMD EPYC).", "r²SCAN single point, in our DFT code, 2 runs (28 to 35 atoms): 434 to 883 s each on 16 vCPUs (AMD EPYC).", "PBEsol relaxation of a bulk crystal, in our DFT code, 2 runs (1 to 2 atoms): 5 to 14 s each on 16 vCPUs (AMD EPYC).", "PBEsol single point, in our DFT code, 2 runs (28 to 63 atoms): 13 to 17 s each on one H200.", "RPBE relaxation of a bulk crystal, in our DFT code, 2 runs (1 to 2 atoms): 5 to 8 s each on 16 vCPUs (AMD EPYC).", "RPBE single point, in our DFT code, 2 runs (28 to 63 atoms): 11 to 19 s each on one H200.", "PBEsol single point, in our DFT code (35 atoms): 137 s on 16 vCPUs (AMD EPYC).", "RPBE single point, in our DFT code (35 atoms): 169 s on 16 vCPUs (AMD EPYC).", "r²SCAN transmission in our DFT code (126 atoms): 43 s on one H200.", "PBEsol transmission in our DFT code (126 atoms): 43 s on one H200.", "LAK transmission in our DFT code (126 atoms): 74 s on one H200."]}